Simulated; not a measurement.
{"formula": "RbTlCuBr6", "space_group": "P1", "property": "Bader charges", "method": {"name": "r²SCAN+U+rVV10 (U = 3 eV on Cu), with Bader's analysis of the density", "program": "our DFT code", "known_error": "In our tests on over 100 crystals, our DFT code's and VASP's mean charges of an element differed by 0.01 e in the median, and by about 0.3 e at most, in perchlorates, where our DFT code's match a calculation with all the electrons."}, "notes": ["A Bader charge is not an oxidation state: in a salt it's usually smaller, and in an alloy it also counts how the atoms share the space.", "Our own script averages the atoms' charges, and gives any maximum of the density on a bond between two like atoms of a non-metal or metalloid to those atoms.", "The values leave out spin–orbit coupling.", "The remaining notes are on the crystal's structure and ground state.", "In our tests on five chlorides and bromides, the gap in r²SCAN with a U was up to 1.5 eV too narrow.", "r²SCAN+U+rVV10 can choose the wrong magnetic order, or give one to a crystal that really has none.", "Where Cu is beyond divalent, the gap and the moments can be false: r²SCAN with a U gave both to LaCuO₃, whose films are paramagnetic metals (Wang et al., arXiv:2504.07369, 2025)."], "values": {"mean_charges_e": {"Rb": 0.86, "Tl": 1.16, "Cu": 0.81, "Br": -0.47}, "mean_basin_volumes_Å3": {"Rb": 29.3, "Tl": 20.0, "Cu": 13.0, "Br": 38.2}}, "structure": {"cell": {"a": 6.715, "b": 6.747, "c": 7.082, "alpha": 94.94, "beta": 98.42, "gamma": 109.32}, "sites": [["Rb", "1a", 0, 0, 0], ["Tl", "1a", 0.5999, 0.3683, 0.4954], ["Cu", "1a", 0.2175, 0.6868, 0.5618], ["Br", "1a", 0.2716, 0.4698, 0.289], ["Br", "1a", 0.3427, 0.0638, 0.6933], ["Br", "1a", 0.5174, 0.6449, 0.7736], ["Br", "1a", 0.5715, 0.073, 0.2174], ["Br", "1a", 0.8986, 0.7172, 0.3703], ["Br", "1a", 0.9593, 0.4278, 0.7592]], "relaxed_in": "r²SCAN+U+rVV10 (U = 3 eV on Cu)", "starting_structure": "a calculated one from the Alexandria database"}, "ground_state": {"method": "r²SCAN+U+rVV10", "program": "our DFT code", "energy_above_hull_meV_per_atom": 47, "magnetic_order": "antiferromagnetic"}, "run_times": {"this_property": ["Our DFT code, r²SCAN+U+rVV10 single point with Bader charges (18 atoms, 72 k-points, spin-polarised): 95 s on 16 vCPUs (Intel Xeon)."]}}